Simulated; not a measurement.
{"film": "amorphous InGaZnO₄ of low density (5.53 g/cm³)", "defect": "none", "method": "Plane-wave PAW DFT in VASP 6.6.1, with the potentials In_d, Ga_d_GW, Zn, O and H, at 450 eV, in a periodic amorphous cell of about 72 metal atoms, made self-consistent at the one k-point (¼, ¼, ¼). Each run begins with a rough one in PBEsol, which in a charged cell gives a BRMIX warning, as it starts from neutral atoms. Every run is a single point at a structure that r²SCAN relaxed in our DFT code, in a cell that a learned potential had quenched. The O K edge is the absorption of X-rays by one O's 1s electron, in the dipole approximation, as the mean of three polarisations. The cell is made self-consistent, without spin, with a whole 1s electron or half of one taken from that O and from the cell, in the meta-GGA r²SCAN or LAK. With that density held, the empty levels are found at four special k-points. A line's energy is its level, plus the cost in total energy of the whole hole in the same functional, plus one constant for each method, which puts crystalline ZnO's highest peak at 537.6 eV, the median of seven published spectra, which span 1.1 eV. Lines are Gaussians, 1 eV wide at half height, and there are no vibrations or excitations of a second electron. Everything is for 528 to 548 eV. The edge is where the cross-section first reaches 0.25 Mb, the mean energy is weighted by it, and a peak is a maximum that stands out by 3% of the highest. An initial-state shift is the depth of r²SCAN's 1s level with no hole, less the mean in the perfect cell. The O were drawn at random. In, Ga and Zn count as bonded to O within 2.65, 2.35 and 2.5 Å, and to H within 2.45, 2.2 and 2.25, and H to O within 1.3.", "film's_making": "The film is modelled by 8 cubic, periodic and stoichiometric cells of 168 atoms, with no surface and no hydrogen of their own. A learned potential cooled each from a melt, at 10 K/ps from 1,900 to 700 K, in a swollen box that it then released, which left it less dense, with wider voids. r²SCAN relaxed the cells to zero pressure, though a cube keeps a shear stress of about 1 GPa, and aged them: it put a vacancy (neutral, and +2) or a proton at each O, or a hydride beside each metal atom, relaxed, undid that and relaxed again, and kept any form that was over 0.04 eV lower with no O–O or metal–metal bond. A wider search can still find lower ones. A sputtered or ALD film isn't made so, and its structure may differ.", "known_errors": "At three sites in r²SCAN with a whole hole, a 3×3×3 mesh in place of the four k-points changed the cross-section by 1% on average, and moved the edge and peaks by at most 0.1 eV, though a faint peak can come or go. No larger cell was tried, and no second code has repeated a spectrum.", "lab_check": "Six measured peaks of crystalline β-Ga₂O₃, In₂O₃ and Mg(OH)₂ were compared with our nearest ones. On the scale that we had fixed beforehand, from the highest peaks of ZnO and MgO, r²SCAN's with a whole hole were 1.0 eV off on average, or 30% of the peaks' spacing, which misses our bar of 15%. That matched different peaks of MgO, so after seeing the spectra we set the scale here on ZnO alone. On it the miss is 0.5 eV (15%) with a whole hole in either functional, which is no fresh test. Half a hole does as well on the oxides, but gives no separate first peak in the hydroxide. The heights weren't checked, and we found no measured spectrum of a film like these or of a defect.", "summary_of": "O K edges", "density_g/cm³": 5.53, "cells": 8, "the edge of an O drawn at random, in eV": {"values": 64, "mean": {"r²SCAN, whole hole": 532.04, "r²SCAN, half a hole": 532.03, "LAK, whole hole": 531.95}, "standard_deviation": {"r²SCAN, whole hole": 0.45, "r²SCAN, half a hole": 0.51, "LAK, whole hole": 0.45}, "least": {"r²SCAN, whole hole": 530.65, "r²SCAN, half a hole": 530.55, "LAK, whole hole": 530.48}, "most": {"r²SCAN, whole hole": 532.86, "r²SCAN, half a hole": 533.04, "LAK, whole hole": 532.79}, "mean_by_the_atom's_neighbours,_or_for_a_hydroxyl's_H_by_its_O's": {"Ga2Zn (5 values)": {"r²SCAN, whole hole": 532.43, "r²SCAN, half a hole": 532.56, "LAK, whole hole": 532.34}, "GaZn2 (5 values)": {"r²SCAN, whole hole": 532.27, "r²SCAN, half a hole": 532.35, "LAK, whole hole": 532.1}, "GaZn3 (4 values)": {"r²SCAN, whole hole": 532.17, "r²SCAN, half a hole": 532.21, "LAK, whole hole": 531.98}, "In2Ga (4 values)": {"r²SCAN, whole hole": 531.87, "r²SCAN, half a hole": 531.79, "LAK, whole hole": 531.82}, "In2GaZn (5 values)": {"r²SCAN, whole hole": 532.1, "r²SCAN, half a hole": 532.0, "LAK, whole hole": 532.0}, "In2Zn2 (5 values)": {"r²SCAN, whole hole": 531.7, "r²SCAN, half a hole": 531.55, "LAK, whole hole": 531.63}, "In4 (4 values)": {"r²SCAN, whole hole": 531.72, "r²SCAN, half a hole": 531.59, "LAK, whole hole": 531.66}, "InGa2 (6 values)": {"r²SCAN, whole hole": 532.42, "r²SCAN, half a hole": 532.51, "LAK, whole hole": 532.37}, "InGaZn (10 values)": {"r²SCAN, whole hole": 531.83, "r²SCAN, half a hole": 531.8, "LAK, whole hole": 531.73}, "InGaZn2 (4 values)": {"r²SCAN, whole hole": 532.42, "r²SCAN, half a hole": 532.34, "LAK, whole hole": 532.36}}}, "the mean energy of an O drawn at random, in eV": {"values": 64, "mean": {"r²SCAN, whole hole": 538.55, "r²SCAN, half a hole": 538.86, "LAK, whole hole": 538.5}, "standard_deviation": {"r²SCAN, whole hole": 0.21, "r²SCAN, half a hole": 0.29, "LAK, whole hole": 0.21}, "least": {"r²SCAN, whole hole": 538.07, "r²SCAN, half a hole": 538.25, "LAK, whole hole": 538.01}, "most": {"r²SCAN, whole hole": 539.01, "r²SCAN, half a hole": 539.51, "LAK, whole hole": 538.98}, "mean_by_the_atom's_neighbours,_or_for_a_hydroxyl's_H_by_its_O's": {"Ga2Zn (5 values)": {"r²SCAN, whole hole": 538.71, "r²SCAN, half a hole": 539.14, "LAK, whole hole": 538.65}, "GaZn2 (5 values)": {"r²SCAN, whole hole": 538.67, "r²SCAN, half a hole": 539.05, "LAK, whole hole": 538.58}, "GaZn3 (4 values)": {"r²SCAN, whole hole": 538.59, "r²SCAN, half a hole": 538.92, "LAK, whole hole": 538.51}, "In2Ga (4 values)": {"r²SCAN, whole hole": 538.48, "r²SCAN, half a hole": 538.77, "LAK, whole hole": 538.45}, "In2GaZn (5 values)": {"r²SCAN, whole hole": 538.42, "r²SCAN, half a hole": 538.71, "LAK, whole hole": 538.39}, "In2Zn2 (5 values)": {"r²SCAN, whole hole": 538.3, "r²SCAN, half a hole": 538.52, "LAK, whole hole": 538.25}, "In4 (4 values)": {"r²SCAN, whole hole": 538.38, "r²SCAN, half a hole": 538.51, "LAK, whole hole": 538.36}, "InGa2 (6 values)": {"r²SCAN, whole hole": 538.7, "r²SCAN, half a hole": 539.13, "LAK, whole hole": 538.67}, "InGaZn (10 values)": {"r²SCAN, whole hole": 538.56, "r²SCAN, half a hole": 538.85, "LAK, whole hole": 538.49}, "InGaZn2 (4 values)": {"r²SCAN, whole hole": 538.66, "r²SCAN, half a hole": 539.0, "LAK, whole hole": 538.63}}}, "film's_spectrum,_as_the_mean_of_64_O": {"cross-section_in_Mb_at_every_0.5_eV_from_528_eV": {"r²SCAN, whole hole": "0.00 0.00 0.00 0.00 0.00 0.02 0.05 0.13 0.26 0.45 0.65 0.82 0.92 0.94 0.90 0.87 0.83 0.81 0.79 0.76 0.72 0.69 0.65 0.61 0.57 0.53 0.49 0.45 0.42 0.39 0.37 0.37 0.36 0.36 0.36 0.35 0.35 0.35 0.35 0.35 0.35", "r²SCAN, half a hole": "0.00 0.00 0.00 0.00 0.01 0.03 0.08 0.16 0.28 0.42 0.58 0.72 0.83 0.90 0.93 0.94 0.93 0.95 0.95 0.93 0.91 0.89 0.85 0.81 0.75 0.70 0.64 0.59 0.54 0.50 0.47 0.45 0.44 0.43 0.43 0.42 0.41 0.40 0.40 0.39 0.40", "LAK, whole hole": "0.00 0.00 0.00 0.00 0.01 0.02 0.06 0.15 0.29 0.48 0.67 0.82 0.91 0.91 0.88 0.85 0.81 0.78 0.75 0.72 0.68 0.65 0.62 0.58 0.54 0.51 0.47 0.44 0.41 0.38 0.37 0.36 0.35 0.35 0.35 0.35 0.35 0.34 0.34 0.34 0.35"}, "peaks_in_eV_(and_Mb)": {"r²SCAN, whole hole": "534.3 (0.94)", "r²SCAN, half a hole": "536.7 (0.95)", "LAK, whole hole": "534.2 (0.92)"}, "edge_eV": {"r²SCAN, whole hole": 531.97, "r²SCAN, half a hole": 531.9, "LAK, whole hole": 531.89}, "mean_energy_eV": {"r²SCAN, whole hole": 538.56, "r²SCAN, half a hole": 538.86, "LAK, whole hole": 538.5}}}